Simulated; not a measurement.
{"formula": "Ti6MnIn2", "space_group": "P-62m", "property": "magnetic moments under pressure", "method": {"name": "r²SCAN, from cells of slightly less and more volume with the shape and atoms relaxed, at 0 K", "program": "dft", "known_error": "In our tests of r²SCAN on three strongly magnetic metals, the net moment's fall with pressure was within 12% of the measured one in two of them, but three times too small in YFe₂, and in 29 crystals whose d ln m/d ln V was 1 or more, another meta-GGA found no magnetic order in half, and typically differed by a factor of two in the rest."}, "notes": ["The remaining notes are on the crystal's structure and ground state.", "A non-collinear magnetic order, of which none was calculated, may be lower.", "r²SCAN can give a metal moments that are too large, or that the real one lacks, and can choose the wrong order."], "caution": "The crystal's structure or ground state is in some doubt; see the notes after the results.", "values": {"log_moment_slope_with_log_volume": 2.93, "hydrostatic_bulk_modulus_GPa": 98.4}, "structure": {"cell": {"a": 7.715, "c": 3.139}, "sites": [["Ti", "3f", 0.3573, 0, 0], ["Ti", "3g", 0.7477, 0, 0.5], ["Mn", "1a", 0, 0, 0], ["In", "2d", "1/3", "2/3", 0.5]], "relaxed_in": "r²SCAN", "starting_structure": "a guess, made by putting other elements into a known structure and scaling its cell"}, "ground_state": {"method": "r²SCAN", "program": "dft", "energy_above_hull_meV_per_atom": 55, "magnetic_order": "antiferromagnetic"}, "notes_on_the_results": {"notes": ["With 2% less and more volume (steps of 0.02 in ln V), and the shape and atoms relaxed, in the same magnetic order, the pressure changes by +2.05 and −1.88 GPa, which is a bulk modulus of 98.4 GPa. Each 1% of volume changes a by 0.31% and c by 0.37%.", "The integral of the spin density's size, which is 0.80 μB per atom, changes by −6.06% when squeezed and by +5.66% when stretched, so d ln m/d ln V is 2.93.", "The remaining notes are on the crystal's structure and ground state.", "In its magnetic order, a distortion strains the crystal by up to 0.3% and shifts atoms by up to 0.02 Å, which is averaged out in the structure that is given."]}, "run_times": {"this_property": ["r²SCAN relaxation in a fixed cell, 6 runs (18 atoms, 300 k-points, spin-polarised): from 64 s (1 step) to 2.4 min (4 steps) on 16 vCPUs (AMD EPYC), summing to 11 min."]}}